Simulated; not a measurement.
{"formula": "InAs", "crystal": "InAs", "space_group": "F-43m", "property": "how much a point defect lowers the lattice thermal conductivity", "of": {"defect": "B on As's site", "site": "4c (0.25, 0.25, 0.25)", "charge": -2, "unpaired_electrons": 0, "guest's_distance_from_that_site_in_r²SCAN_Å": 0.01, "masses_amu": {"B": 10.8, "As": 74.9}, "1e20_per_cm3_as_percent_of_the_atoms": 0.29}, "series": ["Defects on As's site in InAs, at a charge of −2, as scatterers of heat", "B on As's site in InAs, at each charge, as a scatterer of heat", "B on As's site in different crystals, at a charge of −2, as a scatterer of heat"], "method": {"programs": "VASP 6.6.1 for the forces, phono3py 4.13 for three-phonon scattering and the Boltzmann equation, FourPhonon 1.3 for four-phonon scattering, and our own scripts for the sum over the three lowest branches, isotope scattering (by Tamura's formula), relaxations, force constants and T-matrix", "steps": ["The defect's spin and starting structure were taken from a separate search of ours in VASP, among several structures. By that search's energies in r²SCAN+rVV10, set against HSE06's band edges, this is its stable charge for Fermi levels from 0.3 to 0.43 eV above the valence-band top, in a gap of 0.43 eV.", "It was relaxed in r²SCAN in supercells of 64 and 216 sites, and from r²SCAN's structure in HSE06 and in PBEsol in 64, each at that method's own lattice constants, in a uniform background charge. Since one k-point can distort a defect in the small supercell, r²SCAN relaxed it there with 4 symmetric ones, and the force that one alone then leaves was taken out of the other two methods' relaxations. Its distances and stretching constants are given for the large supercell in r²SCAN, and for the small one in the other two.", "In each of those, force constants were calculated for the guest and its first neighbours, and for any far-moved or spin-bearing atoms and their neighbours, by moves of ±0.02 Å, with symmetry used for equivalent atoms. HSE06 and PBEsol take the change from the small supercell to the large one from r²SCAN. Further out, to about 12 Å, the change in the force constants comes from the defect's strain and the pure crystal's third-order constants.", "Each phonon's rate of scattering is the T-matrix's, which holds to all orders for one defect in an endless crystal (after Mingo and others, 2010). It's averaged over the defect's orientations, multiplied by the concentration, and added to the phonon's other rates. A rate that is given for a frequency is a weighted mean over the phonons within about 12% of it, each scaled to it as the fourth power (or within about 20% and as the square, for the pure crystal's). So near a sharp resonance it can be far from the rate at that very frequency. Mass and bonds interfere, so their separate parts don't add up to the whole. A resonance here is a frequency at which one scattering channel's phase shift rises through an odd multiple of π/2, where that channel scatters as strongly as it can. It may be sharp or very broad, and is counted only if the shift goes on by at least 0.1π before it falls back. The shifts are found with the crystal's spectrum smoothed over about 0.2% of its highest frequency, so a resonance that needs a sharper feature of that spectrum, such as a flat band's edge, isn't counted. In 200 tests on coarser grids of frequencies and wavevectors, 96% gave the same result within 3%. In the others the lowest resonance moved by up to 60%, or was found on only one grid.", "The pure crystal was relaxed in each method, at 0 K and with no thermal expansion. HSE06's was relaxed in r²SCAN with the hybrid's change in the forces and stress added, as found in a supercell of 64 atoms.", "Its harmonic force constants come from moving each atom by ±0.02 Å, in r²SCAN in a supercell of 216 atoms. HSE06's and PBEsol's are those, plus the method's own difference from r²SCAN in 64 atoms. Each supercell has one k-point, away from Γ, and a cutoff of 420 eV. The host's In has its d shell in the PAW core. The dipoles' long-range part has VASP's Born charges in PBEsol, and the electronic permittivity in HSE06 from our DFT code. It's multiplied by 1.01 in HSE06 and 0.86 in PBEsol, as fitted to their distant force constants.", "Its third- and fourth-order constants were fitted to the forces in small, randomly shaken supercells, in r²SCAN and in PBEsol. HSE06 has no fit of its own. It takes r²SCAN's, with the third order multiplied by 1.03, the ratio of the two methods' cubic forces in one shaken supercell.", "The conductivity is the lattice's alone, with three-phonon, four-phonon and natural isotope scattering, and is a mean over directions unless one is named. Relaxation times were summed over a mesh of 29,791 wavevectors, except in the three lowest branches, which our own script summed over 6,000 distinct ones that crowd towards Γ. There the three- and four-phonon rates are interpolated, with the three-phonon ones near Γ calculated on meshes two and four times as fine. For longer waves than were calculated, both are taken to fall as the square of the frequency. What the full solution of the Boltzmann equation adds to the relaxation times' result was taken from a mesh of 9,261 wavevectors, and the tunnelling between branches was added."], "known_error": "This method missed our pass mark against measurements at 300 K. For 11 impurities that give few free carriers, r²SCAN's added thermal resistivity is typically off by a factor of 1.6, either way, where the mark was 1.5. The worst three are off by 2.5 to 3, and the conductivity itself typically by 22%. Of 21 pairs of their samples that differ clearly, 15 are in the right order. A twelfth impurity gave no result. It's much worse for dopants that give free carriers. For five in Si, 3C-SiC and GaN, the measured added resistivity is typically four times r²SCAN's, and can be far more, probably because the carriers' own scattering is left out. So these values aren't those of a crystal with that many free carriers. The change in the force constants is cut off beyond the nearest atoms, in every method alike. Against r²SCAN's own forces for a frozen sound wave, on ten dopants, that put the bonds' part of the scattering off by about 10% in the middle of the acoustic band, and by a typical factor of 1.5 (2.7 at worst) at the lowest frequencies tested, either way. Against published calculations of 12 defects, r²SCAN's added resistivity is within 40% for nine. For three shallow dopants it's about two to four times smaller than theirs, which we haven't explained."}, "results": {"r²SCAN": {"mean_conductivity_at_300_K_without_free_carriers_W_per_m_K": {"pure": 25.3, "1e17 per cm³": 25.3, "1e18 per cm³": 25.2, "1e19 per cm³": 24.3, "1e20 per cm³": 19.1, "1e21 per cm³": 10.3}, "defects_per_cm3_that_lower_it_by": {"a tenth": 2.8e+19, "half": 5.2e+20}, "with_1e20_defects_per_cm3": {"fall_at_300_K_percent": 24, "added_thermal_resistivity_at_300_K_m_K_per_kW": 13, "conductivity_at_300_K_with_part_of_the_scattering_W_per_m_K": {"the change of mass alone": 22.5, "the change of the bonds alone": 20.0}, "other_conductivities_W_per_m_K": {"at 200 K": {"pure": 42.9, "with_defects": 28.5}, "at 400 K": {"pure": 17.5, "with_defects": 14.2}, "at 600 K": {"pure": 10.3, "with_defects": 9.09}, "with boundaries that limit free paths to 20 nm, at 300 K": {"pure": 3.37, "with_defects": 2.84}, "with boundaries that limit free paths to 100 nm, at 300 K": {"pure": 7.73, "with_defects": 5.96}, "with boundaries that limit free paths to 1000 nm, at 300 K": {"pure": 16.4, "with_defects": 11.9}}, "below_which_half_of_the_heat_is_carried_by_relaxation_times_at_300_K": {"frequency_THz": {"pure": 1.1}, "free_path_nm": {"pure": 420}}, "mean_scattering_rates_of_phonons_at_300_K_per_ns": {"0.5 THz": {"by_the_defects": 0.046, "by_their_mass_alone": 0.019, "by_their_bonds_alone": 0.028, "in_the_pure_crystal": 2.8}, "1 THz": {"by_the_defects": 1.2, "by_their_mass_alone": 0.39, "by_their_bonds_alone": 0.93, "in_the_pure_crystal": 5.0}, "1.5 THz": {"by_the_defects": 22, "by_their_mass_alone": 4.2, "by_their_bonds_alone": 21, "in_the_pure_crystal": 29}, "2 THz": {"by_the_defects": 66, "by_their_mass_alone": 8.8, "by_their_bonds_alone": 53, "in_the_pure_crystal": 100}}}, "lowest_resonance": {"frequency_THz": 2.4}, "the_guest's_neighbours": [{"to": "4 In", "distance_Å": 2.28, "stretching_constant_eV_per_Å2": 6.9}], "As's_neighbours_in_the_pure_crystal": [{"to": "4 In", "distance_Å": 2.65, "stretching_constant_eV_per_Å2": 5.2}], "principal_stiffnesses_against_moving_that_atom_alone_eV_per_Å2": {"B": [11.2, 11.2, 11.2], "As in the pure crystal": [9.4, 9.4, 9.4]}}, "HSE06": {"mean_conductivity_at_300_K_without_free_carriers_W_per_m_K": {"pure": 28.4, "1e17 per cm³": 28.4, "1e18 per cm³": 28.3, "1e19 per cm³": 27.4, "1e20 per cm³": 21.9, "1e21 per cm³": 11.8}, "defects_per_cm3_that_lower_it_by": {"a tenth": 3.1e+19, "half": 5.6e+20}, "with_1e20_defects_per_cm3": {"fall_at_300_K_percent": 23, "added_thermal_resistivity_at_300_K_m_K_per_kW": 10, "conductivity_at_300_K_with_part_of_the_scattering_W_per_m_K": {"the change of mass alone": 25.4, "the change of the bonds alone": 22.7}, "other_conductivities_W_per_m_K": {"at 200 K": {"pure": 47.7, "with_defects": 32.8}, "at 400 K": {"pure": 19.9, "with_defects": 16.4}, "at 600 K": {"pure": 11.9, "with_defects": 10.5}, "with boundaries that limit free paths to 20 nm, at 300 K": {"pure": 3.5, "with_defects": 2.97}, "with boundaries that limit free paths to 100 nm, at 300 K": {"pure": 8.21, "with_defects": 6.43}, "with boundaries that limit free paths to 1000 nm, at 300 K": {"pure": 18.0, "with_defects": 13.4}}, "below_which_half_of_the_heat_is_carried_by_relaxation_times_at_300_K": {"frequency_THz": {"pure": 1.1}, "free_path_nm": {"pure": 470}}, "mean_scattering_rates_of_phonons_at_300_K_per_ns": {"0.5 THz": {"by_the_defects": 0.033, "by_their_mass_alone": 0.016, "by_their_bonds_alone": 0.019, "in_the_pure_crystal": 2.5}, "1 THz": {"by_the_defects": 0.77, "by_their_mass_alone": 0.32, "by_their_bonds_alone": 0.59, "in_the_pure_crystal": 4.1}, "1.5 THz": {"by_the_defects": 14, "by_their_mass_alone": 3.2, "by_their_bonds_alone": 13, "in_the_pure_crystal": 23}, "2 THz": {"by_the_defects": 63, "by_their_mass_alone": 10, "by_their_bonds_alone": 55, "in_the_pure_crystal": 88}}}, "lowest_resonance": {"frequency_THz": 2.5}, "the_guest's_neighbours": [{"to": "4 In", "distance_Å": 2.27, "stretching_constant_eV_per_Å2": 6.9}], "As's_neighbours_in_the_pure_crystal": [{"to": "4 In", "distance_Å": 2.65, "stretching_constant_eV_per_Å2": 5.3}], "principal_stiffnesses_against_moving_that_atom_alone_eV_per_Å2": {"B": [11.6, 11.6, 11.6], "As in the pure crystal": [9.8, 9.8, 9.8]}}, "PBEsol": {"mean_conductivity_at_300_K_without_free_carriers_W_per_m_K": {"pure": 21.6, "1e17 per cm³": 21.5, "1e18 per cm³": 21.4, "1e19 per cm³": 20.6, "1e20 per cm³": 16.2, "1e21 per cm³": 8.84}, "defects_per_cm3_that_lower_it_by": {"a tenth": 2.6e+19, "half": 5.2e+20}, "with_1e20_defects_per_cm3": {"fall_at_300_K_percent": 25, "added_thermal_resistivity_at_300_K_m_K_per_kW": 16, "conductivity_at_300_K_with_part_of_the_scattering_W_per_m_K": {"the change of mass alone": 19.2, "the change of the bonds alone": 16.9}, "other_conductivities_W_per_m_K": {"at 200 K": {"pure": 37.1, "with_defects": 24.4}, "at 400 K": {"pure": 14.6, "with_defects": 11.8}, "at 600 K": {"pure": 8.51, "with_defects": 7.47}, "with boundaries that limit free paths to 20 nm, at 300 K": {"pure": 3.21, "with_defects": 2.66}, "with boundaries that limit free paths to 100 nm, at 300 K": {"pure": 7.06, "with_defects": 5.32}, "with boundaries that limit free paths to 1000 nm, at 300 K": {"pure": 14.2, "with_defects": 10.2}}, "below_which_half_of_the_heat_is_carried_by_relaxation_times_at_300_K": {"frequency_THz": {"pure": 1.0}, "free_path_nm": {"pure": 360}}, "mean_scattering_rates_of_phonons_at_300_K_per_ns": {"0.5 THz": {"by_the_defects": 0.062, "by_their_mass_alone": 0.022, "by_their_bonds_alone": 0.041, "in_the_pure_crystal": 3.2}, "1 THz": {"by_the_defects": 2.1, "by_their_mass_alone": 0.52, "by_their_bonds_alone": 1.8, "in_the_pure_crystal": 7.5}, "1.5 THz": {"by_the_defects": 40, "by_their_mass_alone": 7.4, "by_their_bonds_alone": 39, "in_the_pure_crystal": 40}, "2 THz": {"by_the_defects": 60, "by_their_mass_alone": 9.8, "by_their_bonds_alone": 51, "in_the_pure_crystal": 110}}}, "lowest_resonance": {"frequency_THz": 2.3}, "the_guest's_neighbours": [{"to": "4 In", "distance_Å": 2.28, "stretching_constant_eV_per_Å2": 6.7}], "As's_neighbours_in_the_pure_crystal": [{"to": "4 In", "distance_Å": 2.65, "stretching_constant_eV_per_Å2": 5.2}], "principal_stiffnesses_against_moving_that_atom_alone_eV_per_Å2": {"B": [11.0, 11.0, 11.0], "As in the pure crystal": [9.1, 9.1, 9.1]}}}, "agreement": "At 300 K, 1e20 of these defects per cm³ lower the mean conductivity by 24% in r²SCAN, 23% in HSE06 and 25% in PBEsol. So the methods roughly agree on the added resistivity, whose largest value is 1.49 times the smallest. Beside that of the As that it replaces, the guest's mean stiffness is 18% higher in r²SCAN, 18% higher in HSE06 and 21% higher in PBEsol. In every method the change of the bonds alone scatters more than that of mass. The lowest resonance is at 2.4 THz in r²SCAN, 2.5 THz in HSE06 and 2.3 THz in PBEsol.", "structure": {"host": {"cell_in_Å": {"r²SCAN": {"a": 6.131}, "HSE06": {"a": 6.109}, "PBEsol": {"a": 6.123}}, "sites_in_r²SCAN": [["In", "4a", 0.0, 0.0, 0.0], ["As", "4c", 0.25, 0.25, 0.25]], "starting_structure": "a measured one from the Crystallography Open Database"}, "the_guest's_place_in_r²SCAN_as_fractions_of_the_cell": [0.249, 0.249, 0.251], "nearby_atoms_in_r²SCAN_in_Å_from_the_guest_with_x_along_a_and_y_in_the_plane_of_a_and_b": [["B", 0.0, 0.0, 0.0], ["In", -1.31, -1.31, -1.32], ["In", 1.32, 1.32, -1.32], ["In", 1.32, -1.31, 1.31], ["In", -1.31, 1.32, 1.31], ["As", -3.01, -3.01, -0.04], ["As", 0.04, -3.01, 3.01], ["As", -3.01, 0.05, 3.01], ["As", 3.02, 3.02, -0.04], ["As", -3.01, -0.03, -3.02], ["As", 0.04, 3.02, -3.02], ["As", 3.02, -0.03, 3.01], ["As", 3.02, -3.01, 0.03], ["As", -0.03, -3.01, -3.02], ["As", 3.02, 0.04, -3.02], ["As", -3.01, 3.02, 0.03], ["As", -0.03, 3.02, 3.01]]}, "notes": {"on all the methods": ["These values are for this defect alone, spread at random, with no clusters or precipitates. The higher concentrations may be far more than the crystal can dissolve.", "A charged defect comes with free carriers or with other defects that balance its charge, and their own scattering is left out, as is any heat that carriers conduct. For a shallow dopant, the free carriers can scatter more than the dopant does.", "The charge's pull on the ions is included only within the supercell. In 16 tests in r²SCAN, carrying it on to 11 Å by Coulomb's law typically raised the added resistivity by about 10% (from −4 to +21%), so it's probably a little low here, unless other charges screen that pull. The rates at the lowest frequencies typically rose by half, and at most nearly threefold, while some others fell. In 56 more tests it moved the lowest resonance by over 10% in about a tenth, and at most by a factor of two.", "Spin–orbit coupling is left out.", "In r²SCAN, the added resistivity at 1e20 per cm³ changes by 1.6% without the finest mesh of wavevectors, by relaxation times.", "The pure crystal's band gap closes, or nearly so, at Γ in r²SCAN and PBEsol. The supercells' k-points avoid Γ, and have a gap.", "The pure crystal's own force constants and scattering rates were calculated once beforehand, in 125 core-hours, which the runs below leave out.", "VASP prints its BRMIX warning once in a charged cell's first, rough run, since that starts from neutral atoms' density. That one is harmless."]}, "run_times": ["r²SCAN relaxation in VASP, 3 runs (64 to 216 atoms): 875 to 1,633 s each on 32 vCPUs (AMD EPYC).", "r²SCAN relaxation in VASP (64 atoms): 88 s on 16 vCPUs (AMD EPYC).", "r²SCAN force constants in VASP (64 atoms): 889 s on 16 vCPUs (AMD EPYC).", "the change in the force constants, and the supercell's stability, 4 runs: 2 to 3 s each on 4 vCPUs (AMD EPYC, Intel Xeon).", "r²SCAN force constants in VASP, 3 runs (216 atoms): 1,568 to 2,489 s each on 32 vCPUs (AMD EPYC, Intel Xeon).", "the T-matrix, and the Boltzmann equation in phono3py, 3 runs: 292 to 335 s each on 16 vCPUs (AMD EPYC, Intel Xeon).", "the scattering's phase shifts, for any resonances, 3 runs: 68 to 109 s each on 16 vCPUs (AMD EPYC, Intel Xeon).", "HSE06 relaxation in VASP (64 atoms): 619 s on 16 vCPUs (Intel Xeon).", "HSE06 force constants in VASP (64 atoms): 1,779 s on 16 vCPUs (AMD EPYC).", "PBEsol relaxation in VASP (64 atoms): 166 s on 16 vCPUs (AMD EPYC).", "PBEsol force constants in VASP (64 atoms): 374 s on 16 vCPUs (AMD EPYC)."]}